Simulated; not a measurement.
{"film": "amorphous In–Ga–Zn oxide (In:Ga:Zn = 2:2:1)", "defect": "one added H", "method": "Plane-wave PAW DFT in VASP 6.6.1, with the potentials In_d, Ga_d_GW, Zn, O and H, at 450 eV, in a periodic amorphous cell of about 72 metal atoms, made self-consistent at the one k-point (¼, ¼, ¼). Each run begins with a rough one in PBEsol, which in a charged cell gives a BRMIX warning, as it starts from neutral atoms. Every run is a single point at a structure that r²SCAN relaxed in our DFT code, in a cell that a learned potential had quenched. A defect's structure is a minimum from a search about one site. It needn't be the lowest there, nor its charge the stable one. The cell has one defect for about 100 O, and a uniform background cancels any charge. Its O are matched to the perfect film's by the least movement, which also names any vacant site, and a distance from the defect is from the nearest of that site and its H. r²SCAN and LAK are meta-GGAs, and HSE06 is a screened hybrid. A quadrupole coupling, as NMR sees it, is C_Q = eQV_zz/h, where V_zz is the largest principal value in size of the electric field gradient at the nucleus, with the atoms at rest and no spin. η is that tensor's asymmetry, from 0 to 1, and near 1 the sign of C_Q means little. Q is 2.85783 for ²H, −25.58 for ¹⁷O, 772 for ¹¹⁵In, 107 for ⁷¹Ga and 122 for ⁶⁷Zn, in mb (Pyykkö, Mol. Phys. 116, 1328, 2018), the last good to 8%. The cores are frozen, so their polarisation is left out. The atoms described are any H, any hydroxyl's O, the nearest metal to any H on metal and, where electrons are trapped, the nearby metal or pair of metals whose spheres gain most s electrons in r²SCAN. Beside an H, those must also match the metals that hold the electrons in our DFT code. If that leaves no O or no metal, the most changed one is added, which is that within 4 Å whose 1s level the defect moves most, up or down. In, Ga and Zn count as bonded to O within 2.65, 2.35 and 2.5 Å, and to H within 2.45, 2.2 and 2.25, and H to O within 1.3.", "film's_making": "The film is modelled by 8 cubic, periodic and stoichiometric cells of 168 atoms, with no surface and no hydrogen of their own. A learned potential cooled each from a melt, at 10 K/ps from 1,900 to 700 K, at no pressure. r²SCAN relaxed the cells to zero pressure, though a cube keeps a shear stress of about 1 GPa, and aged them: it put a vacancy (neutral, and +2) or a proton at each O, or a hydride beside each metal atom, relaxed, undid that and relaxed again, and kept any form that was over 0.04 eV lower with no O–O or metal–metal bond. A wider search can still find lower ones. A sputtered or ALD film isn't made so, and its structure may differ.", "known_errors": "Against PySCF's r²SCAN with all electrons in 11 small molecules, the gradients at In, Ga and Zn were on average 10 to 12% too small with the usual potentials, and 2 to 4% with semicore ones, which free the next s and p shells. With either they were about 4% too small at O, and 3% too large at H. In four cells of amorphous InGaZnO₄, semicore potentials raised In's by 10%, Ga's by 9% and Zn's by 4%. No value here is corrected for that. In five defects' cells with the usual potentials, a cutoff of 600 eV or four k-points moved an element's in r²SCAN by under 1% on average. No larger cell was tried, and no second code has repeated a film.", "lab_check": "Against seven measured couplings of Zn, Ga and O in crystalline oxides and hydroxides, r²SCAN's median miss was 20%, which misses our bar of 15%, LAK's 20% and HSE06's 18%. r²SCAN's were 20 to 26% too small at three Ga, 43% at the one Zn, and up to 17% too large at three O. With semicore potentials, which we tried afterwards, its median miss was 18%. We found none at In or H, or in a film.", "series": "Quadrupole couplings: added H atoms in amorphous In–Ga–Zn oxide (In:Ga:Zn = 2:2:1)", "cell": {"name": "cell 2, site 139", "atoms_with_no_defect": "In28 Ga28 Zn14 O98", "side_Å": 12.9, "film's_density_g/cm³": 5.88}, "charge": "−1", "hydrogen_is": "H on metal", "atoms_within_4_Å_of_the_defect_or_described_below,_by_their_numbers_in_this_cell,_xyz_in_Å": "H 168: 0.00 0.00 0.00; In 15: 0.98 -1.69 0.32; Ga 38: -0.29 0.77 1.95; In 7: -1.97 -0.72 -0.54; O 112: -0.39 -0.87 -2.16; O 111: 1.23 -0.42 2.03; O 139: -2.00 0.17 1.47; O 130: 1.75 1.43 -1.13; Ga 29: 0.71 0.56 -2.43; O 166: -0.48 2.37 1.02; O 131: -1.04 -2.39 0.26; Ga 31: 1.15 2.74 0.09; O 157: 2.56 -1.30 -1.01; O 89: -2.95 0.95 -1.30; O 154: 1.95 2.28 1.84; Ga 37: 3.38 0.50 -0.93; O 158: -0.11 2.01 -3.20; Ga 39: 2.91 0.75 2.43; O 75: -0.20 0.99 3.84; O 97: 3.89 0.28 0.86", "about_this_form": ["This form came from a search for H on metal, which usually isn't the lowest at this charge: in r²SCAN a hydroxyl beside a metal–metal bond is often lower."], "nuclei": [{"nucleus": "²H of atom 168", "is": "an H on metal", "neighbours_(and_how_many_O_each_metal_has)": "In at 1.98 Å (4 O), Ga at 2.11 Å (4 O), In at 2.17 Å (6 O); nearest O at 2.36 and 2.41 Å", "C_Q_MHz": {"r²SCAN": 0.014, "LAK": 0.014, "HSE06": 0.015}, "η": {"r²SCAN": 0.91, "LAK": 0.91, "HSE06": 0.89}}, {"nucleus": "¹⁷O of atom 112", "is": "the most changed O within 4 Å", "neighbours_(and_how_many_O_each_metal_has)": "Ga at 1.82 Å (4 O), In at 2.11 Å (5 O), In at 2.27 Å (6 O)", "from_the_defect_Å": 2.36, "in_the_perfect_film": "Ga at 1.83 Å (4 O), In at 2.24 Å (6 O), In at 2.24 Å (6 O)", "moved_from_there_Å": 0.29, "in_the_perfect_film_in_r²SCAN": {"C_Q_MHz": 3.7, "η": 0.91}, "C_Q_MHz": {"r²SCAN": -5.05, "LAK": -4.79, "HSE06": -5.25}, "η": {"r²SCAN": 0.87, "LAK": 0.85, "HSE06": 0.87}}, {"nucleus": "¹¹⁵In of atom 15", "is": "the nearest metal to an H on metal", "neighbours": "O at 2.10, 2.14, 2.15 and 2.18 Å; H at 1.98 Å; nearest metal Ga at 3.21 Å", "from_the_defect_Å": 1.98, "in_the_perfect_film": "O at 2.06, 2.09, 2.12 and 2.16 Å; nearest metal In at 3.20 Å", "moved_from_there_Å": 0.16, "in_the_perfect_film_in_r²SCAN": {"C_Q_MHz": -294, "η": 0.63}, "C_Q_MHz": {"r²SCAN": 166, "LAK": 165, "HSE06": 177}, "η": {"r²SCAN": 0.79, "LAK": 0.76, "HSE06": 0.77}}], "other_atoms_within_4_Å": {"columns": "the atom (and its neighbours), its distance from the defect in Å, C_Q in MHz in the perfect film in r²SCAN, the same here in r²SCAN, LAK and HSE06, and η here in r²SCAN", "rows": ["Ga 38 (4 O and 1 H, was 4 O) 2.11 -16.1 -15.8 -15.8 -16.3 0.36", "In 7 (6 O and 1 H, was 6 O) 2.17 -243 -280 -279 -293 0.78", "O 111 (In2Ga2) 2.41 2.81 2.63 2.60 2.66 0.73", "O 139 (In2Ga) 2.49 4.43 -3.85 -3.70 -3.96 0.81", "O 130 (Ga3) 2.53 5.78 6.26 5.92 6.47 0.37", "Ga 29 (4 O) 2.59 -17.3 -18.5 -18.6 -19.2 0.65", "O 166 (Ga3) 2.62 5.90 6.16 5.75 6.39 0.53", "O 131 (In3) 2.62 5.61 5.00 4.63 5.25 0.42", "Ga 31 (5 O) 2.97 -5.5 -7.0 -7.1 -7.1 0.95", "O 157 (In2Ga) 3.04 5.71 5.44 5.06 5.67 0.56", "O 89 (In2Ga) 3.36 4.32 4.47 4.14 4.68 0.67", "O 154 (Ga3) 3.52 4.69 5.30 5.03 5.46 0.25", "Ga 37 (5 O) 3.54 -11.6 -10.6 -10.7 -11.0 0.45", "O 158 (InGa2) 3.78 4.74 4.56 4.23 4.74 0.69", "Ga 39 (5 O) 3.87 -22.8 -19.5 -19.6 -20.3 0.21", "O 75 (InGaZn) 3.97 4.80 4.72 4.48 4.87 0.29", "O 97 (InGa2) 4.00 -4.33 -4.39 -4.20 -4.51 0.80"]}, "run_times": ["r²SCAN ground state, with core levels and field gradients, in VASP, 2 runs (168 to 169 atoms): 610 to 778 s each on 16 vCPUs (AMD EPYC, Intel Xeon).", "LAK ground state, with core levels and field gradients, in VASP (169 atoms): 1,188 s on 16 vCPUs (AMD EPYC).", "HSE06 ground state, with core levels and field gradients, in VASP (169 atoms): 2,124 s on 16 vCPUs (AMD EPYC)."]}